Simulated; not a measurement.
{"formula": "Sr3(BO3)As", "space_group": "P6_3/mmc", "property": "band gap under pressure", "method": {"name": "r²SCAN, from cells of slightly less and more volume with the shape and atoms relaxed, at 0 K", "program": "dft", "known_error": "In our tests of r²SCAN on nine mostly stiff crystals without moments, the gap's dE/d ln V was on average 1.0 eV from the measured one and its dE/dP 7 meV per GPa, though a soft crystal's error per GPa can be many times that."}, "notes": ["The remaining notes are on the crystal's structure and ground state.", "The gap in r²SCAN is typically 20 to 30% too narrow, by our tests."], "caution": "Some of these results are doubtful; see the notes after them.", "structure": {"cell": {"a": 5.282, "c": 12.999}, "sites": [["Sr", "2b", 0, 0, 0.25], ["Sr", "4f", "1/3", "2/3", 0.6037], ["B", "2c", "1/3", "2/3", 0.25], ["As", "2a", 0, 0, 0], ["O", "6h", 0.4841, 0.9682, 0.25]], "relaxed_in": "r²SCAN", "starting_structure": "a calculated one, made by putting other elements into a structure from the Materials Project or the Crystallography Open Database and relaxing it with the learned potential PET-OMat"}, "values": {"gap_slope_with_pressure_meV_per_GPa": 42.8, "gap_slope_with_log_volume_eV": -2.46, "least_direct_gap_slope_with_log_volume_eV": null, "hydrostatic_bulk_modulus_GPa": 57.4}, "ground_state": {"method": "r²SCAN", "program": "dft", "energy_above_hull_meV_per_atom": 0, "band_gap_eV": 2.48, "magnetic_order": "none"}, "notes_on_the_results": {"notes": ["With 2% less and more volume (steps of 0.02 in ln V), and the shape and atoms relaxed, the pressure changes by +1.19 and −1.10 GPa, which is a bulk modulus of 57.4 GPa. Each 1% of volume changes a by 0.24% and c by 0.53%.", "The r²SCAN gap changes by +48 meV when squeezed and by −50 meV when stretched, so dE/d ln V is −2.46 eV and dE/dP is 42.8 meV per GPa.", "The least direct gap changes by −9 meV when squeezed and by −111 meV when stretched. Those make no single slope. The squeezed side alone gives a dE/d ln V of 0.43 eV and the stretched side −5.56, and neither counts as a result."]}, "run_times": {"this_property": ["r²SCAN relaxation in a fixed cell, 5 runs (16 atoms, 147 k-points): from 4 s (1 step) to 13 s (4 steps) on 16 vCPUs (AMD EPYC), summing to 46 s.", "r²SCAN single point with band energies, 3 runs (16 atoms, 50 k-points, bands at 28 k-points): 14 to 16 s each on 4 vCPUs (AMD EPYC), summing to 45 s.", "Together these used 15 vCPU-minutes."]}}